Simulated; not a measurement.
{"material": "amorphous Si₀.₇Ba₀.₃O₁.₀₃N₀.₄₄ on monolayer MoSe₂", "family": "amorphous insulators on monolayer channels", "design": {"channel": "MoSe2", "host": "Si", "guest": "Ba", "share": 0.3, "nitrogen": 0.3}, "what": "one periodic stack of amorphous Si₀.₇Ba₀.₃O₁.₀₃N₀.₄₄ and monolayer MoSe₂, with two interfaces", "formula": "Ba16Mo12H8N24O58Se24Si37", "method": "A stack is periodic, with one perfect trigonal prismatic sheet of 12 formula units between the two faces of a film of the insulator. The film was melted and quenched alone by the learned potential PET-MAD, with every mass set to 25 u, and four hydrogens on each face, which extra anions balance (two H₂O in an oxide). Restraints kept it within 21 Å, the anions apart, and each hydrogen on an anion near its face. That potential, with D3's dispersion, laid the sheet on the film and set the stack's height. Then r²SCAN+rVV10 relaxed its atoms for up to about eight steps at Γ, and r²SCAN at one other k-point lined up the sheet and the film's middle by the potentials at their atoms. The insulator's edges are medians over 6 cells of the glass alone, which PET-MAD quenched and r²SCAN relaxed. They are from PBE0 with 1/ε∞ of exact exchange, in one snapshot of PET-MAD's zero-point and 300 K vibrations. The sheet is cut from the 2H crystal, as r²SCAN+rVV10 relaxes that. Its edges are the free sheet's in HSE06, each moved as spin–orbit coupling moves r²SCAN's. The code is our DFT code, but for the crystal, the spin–orbit shifts and the glass's ε∞, which are VASP's. VASP is version 6.6.1, in our patched build r9 for the channel, and its unpatched build for the permittivity. Stacks and cells of the glass are tested by their structures, with limits of our own, and those that fail are left out of the means. A stack fails if its film flew apart in the melt, if its film is polarised, if it holds a molecule of N₂, or if it partly crystallised. A cell of the glass fails for either of the last two reasons, and also counts as partly crystallised if neighbouring cations' bond-order vectors q₆ overlap by over 0.5 on average. One with a bond between two anions is also run in r²SCAN on 2×2×2 k-points, and fails unless it has a gap of at least 0.5 eV there. Any that fail several tests are counted under only one. The method's own check against measurements was made without these tests. A film counts as polarised if its ions' formal charges, such as −2 for O, add up to a dipole of over 15 e Å, or if its potential varies by over 1 eV with depth. That potential is r²SCAN's at the atoms, less the bulk glass's, averaged over each of six layers 3 Å deep, and without the part that the two surfaces share in the median of this design's films.", "check_against_measurements": {"summary": "This method failed its check, against 20 barriers for holes by photoemission on MoS₂ and WS₂ of one or more layers. A change of insulator was 1.31 eV off (root mean square), where 0.5 was allowed and predicting no change gives 1.28. The values were 1.0 eV off, and the worst, one each of TiO₂ and ZnO, 2.5 eV. Three changes of channel on silica were 0.95 eV off, against 0.57. Six conduction edges by internal photoemission were from 0.4 eV too low to 1.4 eV too high. These figures are from before hydrogen was tethered to the anions in the melt. The channel's gap, which the barrier for electrons subtracts, is unchecked, as are the density, the permittivity and the bonds.", "properties": {}}, "caveats": ["A stack has a gap if r²SCAN gives it over 0.3 eV at its one k-point. The others are averaged in, and the mean is unsound if they are the majority.", "By our own rule, a cell is partly crystallised if its cations' strongest Bragg peak is over half a perfect crystal's. Glassy ones have 0.15 to 0.4 of it, and some lie between.", "The hybrid's gaps of these glasses can miss those of real films by about 2 eV either way. Silica's is 9.9 eV against a measured 8.9 (Afanas'ev and Stesmans, 2000).", "The quick quench leaves defects in some films, such as molecules of water, or silicon with under four anions."], "caution": "Some of these results are doubtful; see the notes after them.", "this_stack": {"electron_barrier_ev": 2.035, "hole_barrier_ev": 1.682, "r2scan_gap_at_one_k_point_ev": 0.773}, "mean_of_all_stacks": {"electron_barrier_ev": 2.597, "hole_barrier_ev": 1.118, "percent_with_a_gap": 100.0}, "stacks_in_the_mean": "4 of 16", "partly_crystallised": false, "strongest_bragg_peak_of_the_cations": 0.186, "closest_pair_across_without_hydrogen": {"atoms": "Se–O", "angstrom": 3.0}, "hydrogens_on_no_anion": 0, "oxygens_with_two_or_more_hydrogens": 0, "silicons_with_under_four_anions": 2, "quench_ps": 14.4, "structure_from_learned_potential": {"lattice_angstrom": [[11.46, 0.0, 0.0], [-5.73, 9.924, 0.0], [0.0, 0.0, 26.807]], "sites_fractional": [["Mo", 0.1613, 0.6754, 0.0659], ["Se", 0.8275, 0.3403, 0.0043], ["Se", 0.8248, 0.3412, 0.1265], ["Mo", 0.3286, 0.0083, 0.0673], ["Se", 0.9952, 0.6754, 0.0042], ["Se", 0.9936, 0.6744, 0.1275], ["Mo", 0.1603, 0.1737, 0.0664], ["Se", 0.8271, 0.8409, 0.0036], ["Se", 0.8264, 0.8394, 0.1265], ["Mo", 0.3275, 0.5067, 0.0656], ["Se", 0.9948, 0.1746, 0.0042], ["Se", 0.9927, 0.1724, 0.1276], ["Mo", 0.4931, 0.8418, 0.0666], ["Se", 0.1605, 0.5069, 0.0044], ["Se", 0.163, 0.5098, 0.1268], ["Mo", 0.4942, 0.3405, 0.0658], ["Se", 0.163, 0.0087, 0.0052], ["Se", 0.1591, 0.0067, 0.1283], ["Mo", 0.6609, 0.6736, 0.0651], ["Se", 0.3265, 0.3398, 0.0042], ["Se", 0.3275, 0.3409, 0.1277], ["Mo", 0.827, 0.0071, 0.0656], ["Se", 0.4934, 0.675, 0.0044], ["Se", 0.4946, 0.6742, 0.1269], ["Mo", 0.6587, 0.1736, 0.0656], ["Se", 0.3277, 0.8425, 0.0054], ["Se", 0.3262, 0.8404, 0.1287], ["Mo", 0.827, 0.5082, 0.0655], ["Se", 0.4923, 0.1735, 0.0041], ["Se", 0.4952, 0.176, 0.1284], ["Mo", 0.9939, 0.8411, 0.0658], ["Se", 0.6597, 0.5064, 0.0033], ["Se", 0.661, 0.5084, 0.1273], ["Mo", 0.9939, 0.3405, 0.0661], ["Se", 0.6593, 0.0068, 0.0042], ["Se", 0.6611, 0.0083, 0.1276], ["N", 0.1218, 0.4638, 0.8388], ["N", 0.4079, 0.1347, 0.7496], ["O", 0.9519, 0.2698, 0.7793], ["O", 0.9844, 0.3534, 0.2202], ["O", 0.4656, 0.5112, 0.8151], ["Ba", 0.4955, 0.6091, 0.6507], ["N", 0.95, 0.3767, 0.6852], ["O", 0.2708, 0.0025, 0.2798], ["O", 0.5909, 0.8278, 0.7975], ["O", 0.9405, 0.7101, 0.3878], ["Si", 0.3068, 0.9181, 0.3202], ["Ba", 0.108, 0.607, 0.746], ["Si", 0.9643, 0.988, 0.2837], ["Si", 0.1643, 0.2583, 0.5778], ["Si", 0.9861, 0.0342, 0.8486], ["Si", 0.1789, 0.2764, 0.7086], ["O", 0.081, 0.203, 0.8476], ["Ba", 0.4569, 0.5393, 0.2514], ["N", 0.6828, 0.6182, 0.3931], ["Si", 0.4151, 0.2508, 0.7051], ["O", 0.0226, 0.6314, 0.5117], ["O", 0.223, 0.8978, 0.8462], ["Si", 0.4797, 0.5184, 0.876], ["O", 0.2517, 0.197, 0.6897], ["N", 0.1757, 0.8584, 0.747], ["O", 0.8888, 0.0382, 0.3204], ["Si", 0.1527, 0.1466, 0.4754], ["Ba", 0.2101, 0.7709, 0.443], ["Si", 0.7754, 0.1558, 0.4176], ["O", 0.4436, 0.5553, 0.3476], ["Si", 0.0631, 0.4533, 0.269], ["Si", 0.0965, 0.3235, 0.8112], ["Si", 0.269, 0.0827, 0.389], ["O", 0.7922, 0.5953, 0.5633], ["O", 0.4573, 0.9363, 0.3093], ["O", 0.1528, 0.5822, 0.6325], ["O", 0.1223, 0.9476, 0.3923], ["O", 0.9784, 0.863, 0.3078], ["O", 0.4094, 0.5482, 0.5268], ["Si", 0.4458, 0.7715, 0.7759], ["Si", 0.2478, 0.5841, 0.8707], ["O", 0.7567, 0.6731, 0.6483], ["Si", 0.8233, 0.7277, 0.4193], ["Ba", 0.741, 0.4106, 0.64], ["N", 0.0562, 0.0954, 0.5956], ["O", 0.7177, 0.3031, 0.8683], ["Si", 0.4594, 0.0856, 0.6337], ["N", 0.2138, 0.2802, 0.5153], ["N", 0.1661, 0.7769, 0.3361], ["Si", 0.3903, 0.4729, 0.762], ["Ba", 0.1749, 0.3704, 0.364], ["O", 0.3457, 0.9621, 0.6694], ["O", 0.8078, 0.8536, 0.5697], ["Si", 0.0908, 0.4296, 0.6481], ["N", 0.3781, 0.0302, 0.3729], ["O", 0.4246, 0.8881, 0.7492], ["O", 0.5961, 0.0675, 0.6414], ["O", 0.3917, 0.6226, 0.7465], ["Si", 0.3799, 0.3954, 0.5357], ["N", 0.2901, 0.1472, 0.4484], ["O", 0.7561, 0.1173, 0.7194], ["Si", 0.0528, 0.8246, 0.3505], ["O", 0.8094, 0.0698, 0.6273], ["O", 0.6199, 0.8189, 0.2551], ["O", 0.8618, 0.7226, 0.4772], ["O", 0.059, 0.1521, 0.4286], ["Ba", 0.8143, 0.4597, 0.3458], ["Si", 0.4453, 0.2882, 0.455], ["O", 0.8712, 0.3136, 0.4181], ["O", 0.4891, 0.6474, 0.4382], ["Si", 0.9148, 0.0185, 0.4516], ["N", 0.0426, 0.9627, 0.8082], ["Ba", 0.2063, 0.7976, 0.591], ["O", 0.3656, 0.5599, 0.8929], ["N", 0.4638, 0.4198, 0.7209], ["O", 0.4169, 0.0317, 0.5774], ["O", 0.2625, 0.1776, 0.3449], ["Ba", 0.9259, 0.5342, 0.8828], ["Ba", 0.9908, 0.3855, 0.5033], ["N", 0.0077, 0.1703, 0.6958], ["O", 0.4437, 0.9446, 0.8871], ["O", 0.0399, 0.5831, 0.2632], ["O", 0.2273, 0.5434, 0.4575], ["N", 0.0133, 0.0076, 0.4998], ["N", 0.6523, 0.0754, 0.3784], ["N", 0.2202, 0.3434, 0.7683], ["O", 0.3316, 0.7277, 0.8244], ["O", 0.2149, 0.4857, 0.2752], ["O", 0.8791, 0.9426, 0.2313], ["Si", 0.3345, 0.9694, 0.7314], ["O", 0.3261, 0.3597, 0.5942], ["N", 0.4957, 0.2396, 0.653], ["Si", 0.5352, 0.0847, 0.3449], ["Si", 0.2642, 0.1423, 0.2833], ["Ba", 0.7861, 0.1405, 0.2621], ["O", 0.4023, 0.7722, 0.5006], ["N", 0.8046, 0.0714, 0.4621], ["Si", 0.5189, 0.5538, 0.3979], ["O", 0.0213, 0.015, 0.9074], ["Ba", 0.7954, 0.8292, 0.7594], ["Si", 0.8381, 0.736, 0.5978], ["O", 0.8336, 0.9928, 0.8371], ["Si", 0.8742, 0.6127, 0.5107], ["Ba", 0.6101, 0.9988, 0.541], ["N", 0.2071, 0.6833, 0.9043], ["N", 0.5975, 0.219, 0.3067], ["Si", 0.5457, 0.3108, 0.276], ["Ba", 0.6398, 0.8408, 0.3518], ["Si", 0.9707, 0.1489, 0.6326], ["O", 0.1144, 0.1079, 0.266], ["Si", 0.6401, 0.3369, 0.5052], ["N", 0.394, 0.2719, 0.2565], ["Si", 0.2938, 0.819, 0.8693], ["O", 0.6551, 0.4645, 0.2723], ["O", 0.6893, 0.2691, 0.545], ["O", 0.6304, 0.6477, 0.8883], ["Ba", 0.6775, 0.0879, 0.8216], ["Si", 0.0979, 0.8536, 0.8007], ["Ba", 0.3223, 0.1782, 0.8381], ["O", 0.7755, 0.4678, 0.4835], ["N", 0.496, 0.3584, 0.5139], ["O", 0.9861, 0.6943, 0.8098], ["O", 0.9675, 0.3584, 0.3137], ["Si", 0.9149, 0.2406, 0.7198], ["N", 0.0059, 0.8307, 0.5862], ["O", 0.6296, 0.8631, 0.6819], ["O", 0.4586, 0.3808, 0.8963], ["Si", 0.9776, 0.9482, 0.5607], ["O", 0.8514, 0.8843, 0.4159], ["O", 0.5686, 0.2545, 0.4515], ["N", 0.054, 0.3085, 0.6011], ["O", 0.4385, 0.3946, 0.4173], ["Si", 0.6862, 0.0167, 0.6702], ["Si", 0.3784, 0.6289, 0.4808], ["O", 0.2137, 0.4167, 0.6773], ["H", 0.0264, 0.3841, 0.1881], ["H", 0.5571, 0.8378, 0.2381], ["H", 0.0978, 0.6603, 0.2851], ["H", 0.78, 0.8843, 0.2356], ["H", 0.4703, 0.9311, 0.9199], ["H", 0.6452, 0.7325, 0.8751], ["H", 0.6436, 0.3074, 0.8836], ["H", 0.9925, 0.9237, 0.9166]]}, "structure_after_r2scan": {"lattice_angstrom": [[11.46, 0.0, 0.0], [-5.73, 9.924, 0.0], [0.0, 0.0, 26.807]], "sites_fractional": [["Mo", 0.1379, 0.6819, 0.0647], ["Se", 0.8042, 0.3473, 0.0034], ["Se", 0.8024, 0.3474, 0.1268], ["Mo", 0.305, 0.0153, 0.0665], ["Se", 0.9712, 0.6819, 0.0029], ["Se", 0.9711, 0.6817, 0.127], ["Mo", 0.1376, 0.1808, 0.0653], ["Se", 0.8034, 0.8463, 0.0024], ["Se", 0.8027, 0.8456, 0.126], ["Mo", 0.3047, 0.5135, 0.0642], ["Se", 0.9716, 0.1808, 0.0027], ["Se", 0.9693, 0.1774, 0.1269], ["Mo", 0.4699, 0.8476, 0.0655], ["Se", 0.1361, 0.5125, 0.0031], ["Se", 0.1404, 0.5167, 0.1256], ["Mo", 0.4708, 0.3475, 0.065], ["Se", 0.1404, 0.0157, 0.0037], ["Se", 0.1364, 0.014, 0.1279], ["Mo", 0.6372, 0.6801, 0.0644], ["Se", 0.304, 0.3463, 0.0026], ["Se", 0.3043, 0.348, 0.1271], ["Mo", 0.804, 0.0131, 0.0644], ["Se", 0.4708, 0.6821, 0.0027], ["Se", 0.4708, 0.6801, 0.1265], ["Mo", 0.6363, 0.1809, 0.0649], ["Se", 0.3042, 0.8498, 0.0039], ["Se", 0.3034, 0.847, 0.1279], ["Mo", 0.804, 0.5149, 0.0651], ["Se", 0.4695, 0.1805, 0.0029], ["Se", 0.472, 0.1825, 0.1278], ["Mo", 0.9711, 0.8483, 0.0649], ["Se", 0.637, 0.513, 0.0025], ["Se", 0.6374, 0.5146, 0.1271], ["Mo", 0.9702, 0.3459, 0.0655], ["Se", 0.6364, 0.0139, 0.003], ["Se", 0.6381, 0.0147, 0.127], ["N", 0.1265, 0.462, 0.8401], ["N", 0.4164, 0.1315, 0.7501], ["O", 0.957, 0.2705, 0.7794], ["O", 0.9833, 0.3531, 0.2216], ["O", 0.4579, 0.4939, 0.8183], ["Ba", 0.4953, 0.6014, 0.6524], ["N", 0.9587, 0.3771, 0.6852], ["O", 0.2785, 0.003, 0.2803], ["O", 0.6009, 0.82, 0.7963], ["O", 0.9505, 0.7071, 0.389], ["Si", 0.3161, 0.9191, 0.3206], ["Ba", 0.1202, 0.6048, 0.7486], ["Si", 0.9692, 0.9815, 0.2842], ["Si", 0.1709, 0.2567, 0.5781], ["Si", 0.9886, 0.0334, 0.8464], ["Si", 0.1829, 0.271, 0.7093], ["O", 0.0867, 0.2019, 0.8495], ["Ba", 0.4615, 0.5422, 0.2519], ["N", 0.6924, 0.6165, 0.3921], ["Si", 0.4195, 0.2459, 0.7061], ["O", 0.0281, 0.628, 0.5131], ["O", 0.2402, 0.9013, 0.8453], ["Si", 0.4818, 0.5146, 0.8786], ["O", 0.2547, 0.1897, 0.6915], ["N", 0.1819, 0.8553, 0.7466], ["O", 0.8917, 0.0302, 0.3207], ["Si", 0.1589, 0.1456, 0.4755], ["Ba", 0.2167, 0.7711, 0.4452], ["Si", 0.7858, 0.157, 0.4169], ["O", 0.4506, 0.5539, 0.3484], ["Si", 0.0643, 0.4494, 0.2709], ["Si", 0.1001, 0.3208, 0.8123], ["Si", 0.2764, 0.082, 0.3895], ["O", 0.7954, 0.5922, 0.5631], ["O", 0.467, 0.9396, 0.3089], ["O", 0.1673, 0.5818, 0.6327], ["O", 0.1304, 0.9457, 0.3926], ["O", 0.9856, 0.8581, 0.3086], ["O", 0.4149, 0.5472, 0.5279], ["Si", 0.4542, 0.7664, 0.7767], ["Si", 0.2532, 0.5818, 0.872], ["O", 0.7597, 0.6707, 0.6481], ["Si", 0.832, 0.7257, 0.4194], ["Ba", 0.7433, 0.4048, 0.6404], ["N", 0.0624, 0.0937, 0.5957], ["O", 0.7216, 0.3024, 0.8644], ["Si", 0.4649, 0.086, 0.6335], ["N", 0.2212, 0.2789, 0.5157], ["N", 0.1772, 0.7769, 0.3371], ["Si", 0.3921, 0.4657, 0.7637], ["Ba", 0.1845, 0.3711, 0.3649], ["O", 0.3577, 0.9599, 0.6699], ["O", 0.813, 0.852, 0.5692], ["Si", 0.0993, 0.4285, 0.6484], ["N", 0.3871, 0.0314, 0.3733], ["O", 0.4305, 0.8828, 0.751], ["O", 0.6084, 0.0787, 0.64], ["O", 0.3954, 0.6159, 0.7482], ["Si", 0.3868, 0.3946, 0.5364], ["N", 0.2965, 0.146, 0.4489], ["O", 0.7623, 0.116, 0.7186], ["Si", 0.0616, 0.8217, 0.3514], ["O", 0.8153, 0.068, 0.6264], ["O", 0.6258, 0.8219, 0.2566], ["O", 0.8703, 0.7216, 0.4774], ["O", 0.0652, 0.1505, 0.4287], ["Ba", 0.8182, 0.4571, 0.3467], ["Si", 0.4523, 0.2856, 0.4561], ["O", 0.8821, 0.3148, 0.4192], ["O", 0.4992, 0.6441, 0.4392], ["Si", 0.9213, 0.016, 0.4515], ["N", 0.0572, 0.9652, 0.8101], ["Ba", 0.2124, 0.7971, 0.5935], ["O", 0.3659, 0.5529, 0.8959], ["N", 0.4666, 0.4138, 0.7226], ["O", 0.4221, 0.0292, 0.5772], ["O", 0.2686, 0.1763, 0.3455], ["Ba", 0.9333, 0.5304, 0.8832], ["Ba", 0.0012, 0.3866, 0.504], ["N", 0.011, 0.166, 0.696], ["O", 0.457, 0.942, 0.8867], ["O", 0.0382, 0.578, 0.2674], ["O", 0.2366, 0.5432, 0.4575], ["N", 0.0196, 0.0066, 0.5002], ["N", 0.6649, 0.0807, 0.3763], ["N", 0.2211, 0.3388, 0.7688], ["O", 0.3423, 0.7237, 0.826], ["O", 0.2175, 0.4854, 0.2758], ["O", 0.8853, 0.9334, 0.2317], ["Si", 0.3419, 0.9665, 0.732], ["O", 0.3323, 0.3578, 0.5948], ["N", 0.4972, 0.2384, 0.6526], ["Si", 0.5437, 0.088, 0.3447], ["Si", 0.2692, 0.1413, 0.2838], ["Ba", 0.7895, 0.1345, 0.2635], ["O", 0.4124, 0.7725, 0.5004], ["N", 0.8085, 0.0664, 0.4607], ["Si", 0.5281, 0.5515, 0.3981], ["O", 0.9874, 0.998, 0.9068], ["Ba", 0.819, 0.856, 0.7499], ["Si", 0.841, 0.733, 0.5975], ["O", 0.8453, 0.0031, 0.8259], ["Si", 0.8799, 0.6104, 0.5112], ["Ba", 0.6187, 0.0004, 0.5414], ["N", 0.216, 0.6845, 0.9051], ["N", 0.6022, 0.2217, 0.3063], ["Si", 0.5487, 0.3143, 0.2772], ["Ba", 0.6456, 0.8398, 0.3537], ["Si", 0.9766, 0.1477, 0.6324], ["O", 0.1183, 0.1035, 0.2668], ["Si", 0.6477, 0.3368, 0.506], ["N", 0.397, 0.2734, 0.2569], ["Si", 0.3052, 0.8189, 0.8697], ["O", 0.6571, 0.4683, 0.2739], ["O", 0.6992, 0.2715, 0.5462], ["O", 0.6305, 0.6505, 0.887], ["Ba", 0.6779, 0.0859, 0.8182], ["Si", 0.1094, 0.8536, 0.8016], ["Ba", 0.3312, 0.1815, 0.8378], ["O", 0.7817, 0.4669, 0.4828], ["N", 0.5033, 0.3576, 0.5146], ["O", 0.0016, 0.6943, 0.813], ["O", 0.9711, 0.351, 0.3153], ["Si", 0.9214, 0.2404, 0.7199], ["N", 0.0093, 0.8267, 0.5867], ["O", 0.6278, 0.8638, 0.679], ["O", 0.467, 0.3817, 0.9018], ["Si", 0.9833, 0.9459, 0.5611], ["O", 0.8604, 0.8822, 0.4156], ["O", 0.5747, 0.2502, 0.4531], ["N", 0.0606, 0.3073, 0.6013], ["O", 0.4498, 0.3921, 0.4172], ["Si", 0.6909, 0.019, 0.6685], ["Si", 0.3877, 0.6283, 0.4811], ["O", 0.2196, 0.4112, 0.6775], ["H", 0.0188, 0.3922, 0.1894], ["H", 0.5612, 0.8387, 0.2398], ["H", 0.1013, 0.6574, 0.2875], ["H", 0.786, 0.8786, 0.2357], ["H", 0.4927, 0.9231, 0.9164], ["H", 0.6418, 0.7262, 0.867], ["H", 0.6517, 0.3129, 0.8804], ["H", 0.9481, 0.9028, 0.9124]]}, "definitions": "The barrier for holes is the channel's valence edge less the insulator's, and that for electrons is the insulator's conduction edge less the channel's. By our own rule, the glass's valence edge passes over one filled level for every 20 anions, which in oxides usually puts it 0.2 to 0.7 eV under the highest, and with nitrogen can put it further. Its conduction edge passes over up to as many empty levels that are spread over fewer than ten atoms.", "notes_on_the_results": {"caveats": ["The barriers rest on the dipoles of the film's faces, which the potential and the assumed amount of hydrogen set, and the standard errors leave that out. The potential feels no long-range field, and nothing keeps a film unpolarised. So a stack's barriers are for the film's middle, between faces whose own can differ by up to 1 eV in the stacks that count. An insulator that is grown on a sheet may meet it quite differently, and its screening of the sheet's gap isn't included."]}, "run_times": ["r²SCAN and HSE06 on the channel in our DFT code, 2 runs (3 to 12 atoms): 10 to 58 s each on 16 vCPUs (AMD EPYC).", "melt, quench and vibrations of the glass with PET-MAD, 6 runs (114 atoms): 2,363 to 2,524 s each on 4 vCPUs (AMD EPYC).", "r²SCAN relaxation of the glass in our DFT code, 6 runs (114 atoms): 222 to 1,171 s each on 16 vCPUs (AMD EPYC, Intel Xeon).", "levels of the glass in our DFT code, once with HSE06 and twice with dielectric-dependent PBE0, 6 runs (114 atoms): 201 to 452 s each on 16 vCPUs (AMD EPYC).", "melt and quench of the film with PET-MAD, 16 runs (143 atoms): 2,017 to 3,082 s each on 4 vCPUs (AMD EPYC).", "relaxation of the sheet on the film with PET-MAD and D3, 16 runs (179 atoms): 481 to 896 s each on 4 vCPUs (AMD EPYC).", "r²SCAN+rVV10 relaxation of the stack in our DFT code, 16 runs (179 atoms): 82 to 290 s each on 16 vCPUs (AMD EPYC, Intel Xeon)."]}